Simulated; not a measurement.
{"formula": "Cs2NiH6", "space_group": "Fm-3m", "property": "effective masses", "method": {"name": "r²SCAN without spin–orbit coupling or phonons, as the bare bands' conductivity masses, averaged over each edge's carriers at 300 K", "program": "The DFT code and BoltzTraP2 26.3.1"}, "notes": ["The distance to the next band is the least at one k-point, among the states within 0.1 eV of the edge.", "Spin–orbit coupling splits a degenerate valence top, and in our tests on nine cubic crystals made the holes' density-of-states mass 1.8 times lighter.", "Values are capped at 50 mₑ. A heavier mass is only rough, and the interpolation's noise can make it far too light.", "The remaining notes are on the crystal's structure and ground state.", "The gap in r²SCAN is typically 20 to 30% too narrow, by our tests."], "caution": "Some of these results are doubtful; see the notes after them.", "structure": {"cell": {"a": 8.78}, "sites": [["Cs", "8c", 0.25, 0.25, 0.25], ["Ni", "4a", 0, 0, 0], ["H", "24e", 0.1708, 0, 0]], "relaxed_in": "r²SCAN", "starting_structure": "a calculated one from the Alexandria database"}, "values": {"electron_mass_mₑ": 1.2, "electron_density_of_states_mass_mₑ": 2.7, "effective_density_of_conduction_states_at_300_K_per_cm3": 1.1e+20, "conduction_bottom_at": "X", "distance_to_the_next_conduction_band_eV": 1.31, "hole_mass_mₑ": "over 50", "hole_density_of_states_mass_mₑ": "over 50", "valence_top_at": "Γ", "distance_to_the_next_valence_band_eV": 0.0}, "ground_state": {"method": "r²SCAN", "program": "dft", "energy_above_hull_meV_per_atom": 0, "magnetic_order": "none"}, "notes_on_the_results": {"notes": ["Holes, whose edge lies at Γ: 150 mₑ in all directions. Their density-of-states mass, with all bands and valleys, is 83 mₑ. Three bands meet at the edge, to within 5 meV.", "HSE06 puts the valence top at X, so the holes' masses may differ from these."], "on_the_method": {"known_error": "We have no test on bands as narrow as its holes', whose masses depend strongly on the functional, and whose real carriers often hop as small polarons."}}, "run_times": {"this_property": ["r²SCAN single point with band energies, 4 runs (9 atoms, 4×4×4 k-mesh): from 5 s (bands at 1 k-point) to 8 s (bands at 99 k-points) on 4 vCPUs (Intel Xeon), summing to 26 s.", "r²SCAN single point with band energies, 2 runs (9 atoms, 4×4×4 k-mesh, bands at 320 k-points): 6 to 12 s each on 16 vCPUs (Intel Xeon).", "BoltzTraP2, band interpolation and Boltzmann transport (9 atoms, 7 bands, 166 irreducible k-points): 5 s on 4 vCPUs (AMD EPYC).", "Together these used 6.9 vCPU-minutes."]}}